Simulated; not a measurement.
{"formula": "Mg3Ga12Al", "space_group": "P4/mmm", "property": "optical response and colour of a metal", "method": {"name": "r²SCAN", "program": "dft", "known_error": "In our tests on 21 metals, its reflectance near 633 nm missed the measured one by 4 percentage points in the median, but by 19 to 28 in copper, TiN and AuAl₂, and in an earlier test by 38 in VN."}, "notes": ["The spectrum is that of independent particles, without local fields or spin–orbit coupling. The free electrons' damping isn't calculated, but taken as 0.1 eV. The transitions between bands are smeared by 0.1 eV, and their lifetimes, which would smooth peaks and dips, are left out.", "A reflectance is a flat surface's at normal incidence, and the colour is that of its mirror reflection in daylight. They and ε are means over polarisations. The film is free-standing and has that mean ε, and the sunlight is AM1.5G. The sphere is far smaller than the wavelength, and a value for a range is a mean over photon energy.", "The lowest plasmon is taken as the first energy at which ε₁ rises through zero with an ε₂ under 2, or under 5 if that zero is sharp. The strongest peak of energy loss can lie far higher. Over 8 eV ε₁ often grazes zero, so the plasmon can be many eV wide, and another zero could have counted. Its energy hasn't been tested against measurement."], "structure": {"cell": {"a": 4.151, "c": 16.377}, "sites": [["Mg", "1a", 0, 0, 0], ["Mg", "2g", 0, 0, 0.251], ["Ga", "1c", 0.5, 0.5, 0], ["Ga", "1d", 0.5, 0.5, 0.5], ["Ga", "2h", 0.5, 0.5, 0.2509], ["Ga", "4i", 0, 0.5, 0.1257], ["Ga", "4i", 0, 0.5, 0.3781], ["Al", "1b", 0, 0, 0.5]], "relaxed_in": "r²SCAN", "starting_structure": "a calculated one from the Alexandria database"}, "values": {"unscreened_plasma_energy_of_free_electrons_eV": 8.95, "least_unscreened_plasma_energy_over_polarisations_eV": 8.16, "polarisation_of_plasmon_and_onset": "across c", "lowest_plasmon_eV": 13.8, "interband_onset_eV": null, "reflectance_percent": {"450 nm": 89, "550 nm": 90, "633 nm": 90, "650 nm": 90}, "permittivity_at_633_nm": {"ε1": -52, "ε2": 22}, "interband_ε2": {"0.5 eV": 203, "0.75 eV": 139, "1 eV": 122, "1.25 eV": 66, "1.5 eV": 36, "2 eV": 20, "3 eV": 6.2, "5 eV": 1.5}, "plasmonic_quality_−ε1/ε2_at_633_nm": 2.4, "colour_CIELAB": {"L*": 96, "a*": 0, "b*": 0, "C*": 0}, "sunlight_absorbed_by_an_opaque_piece_percent": 10, "daylight_through_a_10_nm_film_percent": 10, "width_of_hyperbolic_range_eV": 0.0, "absorption_of_a_small_sphere_in_water_um2_per_um3": {"400 to 700 nm": 2.9, "700 to 1350 nm": 0.69}, "mean_interband_ε2_from_800_to_2500_nm": 107}, "ground_state": {"method": "r²SCAN", "program": "dft", "energy_above_hull_meV_per_atom": 92, "magnetic_order": "none"}, "notes_on_the_results": {"notes": ["The free electrons' plasma energy is 8.95 eV (9.3 across c and 8.2 along c). The plasmon is given for light polarised across c, where the crystal conducts best. With the transitions between bands, the lowest plasmon lies at 13.80 eV, where that polarisation's ε₁ rises through zero and ε₂, with the free electrons' part, is 0.05.", "For light polarised across c, the ε₂ of the transitions between bands is already over 1 at 0.3 eV, the lowest energy that is looked at, so no onset is given. A clear window, in which it stays under 1 just above the plasmon, is looked for only where the plasmon lies under 5 eV.", "The absorption of a small sphere of it in water has no strong, clear peak between 0.5 and 5 eV, but rises to 33 μm² per μm³ by 5 eV. The sphere's plasmon needs ε₁ near −3.5 and a small ε₂."]}, "run_times": {"this_property": ["r²SCAN single point with independent-particle optics (16 atoms, 256 k-points, 128-point k-mesh for the optics, 182 bands, k·p interpolation between the k-points): 3.8 min on 4 vCPUs (AMD EPYC)."]}}